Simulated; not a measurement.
{"formula": "Cs3Sb2Br9", "space_group": "P-3m1", "property": "the band gap in LAK, TASK, mTASK or HLE17, semilocal stand-ins for a hybrid", "method": {"name": "a meta-GGA made for gaps, starting from the crystal as relaxed in r²SCAN+rVV10", "program": "VASP 6.6.1", "settings": {"functional": "mTASK"}, "run_in": "mTASK", "in_general": "Each meta-GGA is self-consistent on the ground state's structure and magnetic order, without spin–orbit coupling. In our tests against measured gaps, mean errors for s–p semiconductors and wide-gap insulators were: TASK +0.1 and −0.5 eV, mTASK +0.4 and +0.5, LAK −0.2 and −2.4, HLE17 −0.3 and −1.7, and r²SCAN −0.6 and −2.5. All were low for oxides with empty d shells, and TASK averaged −0.7 in oxides and fluorides. VASP gives the levels, and our own scripts find the band edges. Any check in GPAW calls Libxc through a wrapper of our own for LAK and HLE17, and makes some of its PAW files afresh."}, "values": {"band_gap_in_mTASK_in_eV": 2.66, "excess_of_the_least_direct_gap_over_the_band_gap_in_mTASK_in_eV": 0.02}, "structure": {"cell": {"a": 7.829, "c": 9.668}, "sites": [["Cs", "1a", 0, 0, 0], ["Cs", "2d", "1/3", "2/3", 0.3305], ["Sb", "2d", "1/3", "2/3", 0.8087], ["Br", "3e", 0.5, 0, 0], ["Br", "6i", 0.1676, 0.8324, 0.6602]], "relaxed_in": "r²SCAN+rVV10", "starting_structure": "a measured one from the Crystallography Open Database"}, "notes_on_the_results": {"notes": ["Band gap in mTASK, by VASP, on the structure that r²SCAN+rVV10 gave: 2.66 eV, indirect, from Γ to a point near k = (0.02, 0.17, 0.38). The least direct gap is 2.69 eV, at Γ. Here k is in the reciprocal axes of the conventional cell.", "Band gap in r²SCAN+rVV10 itself, by our DFT code in the ground state: 2.01 eV, direct, at Γ."]}, "run_times": {"this_calculation": ["VASP, mTASK ground state and band-edge search (14 atoms, 18 k-points): 7.5 min on 16 vCPUs (Intel Xeon)."]}}